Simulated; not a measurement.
{"formula": "Ti3W3B4", "space_group": "Amm2", "property": "plasma frequency and Fermi velocity", "method": {"name": "r²SCAN", "program": "The DFT code and BoltzTraP2 26.3.1", "known_error": "In our tests on 28 metals, its plasma frequencies missed the measured ones by 13% in the median and were mostly too high, most of all in the magnets Fe and FeSn, at 1.7 and 2.6 times the measured."}, "notes": ["BoltzTraP2 interpolated the bands from 300 irreducible k-points. The sums over the Fermi surface are at 300 K, without spin–orbit coupling. The plasma frequency is Drude's, unscreened. All electrons are taken to have one mean free path λ, which isn't calculated. Correlations that make electrons heavier are left out."], "values": {"plasma_frequency_eV": 3.95, "rms_fermi_velocity_1e5_m_per_s": 4.66, "resistivity_times_mean_free_path_1e-16_ohm_m2": 15.4, "lowest_plasma_frequency_eV": 3.05, "highest_plasma_frequency_eV": 5.25, "resistivity_times_mean_free_path_along_best_axis_1e-16_ohm_m2": 8.96, "resistivity_times_mean_free_path_along_worst_axis_1e-16_ohm_m2": 25.0}, "structure": {"cell": {"a": 3.157, "b": 8.402, "c": 8.518}, "sites": [["Ti", "2a", 0, 0, 0], ["Ti", "4e", 0.5, 0.248, 0.0756], ["W", "2a", 0, 0, 0.647], ["W", "4d", 0, 0.1765, 0.3266], ["B", "2b", 0.5, 0, 0.2171], ["B", "2b", 0.5, 0, 0.437], ["B", "4e", 0.5, 0.1095, 0.824]], "relaxed_in": "r²SCAN", "starting_structure": "a calculated one from the Alexandria database"}, "ground_state": {"method": "r²SCAN", "program": "dft", "energy_above_hull_meV_per_atom": 48, "magnetic_order": "none"}, "notes_on_the_results": {"notes": ["The plasma frequency is 5.25 eV along a, 3.14 along c and 3.05 along b, with a root mean square of 3.95. On their own k-mesh, these sums have 0.31 states per eV and atom at the Fermi level.", "The resistivity times λ is 8.96 × 10⁻¹⁶ Ω m² along a, 23.5 along c and 25.0 along b, with a harmonic mean of 15.4."]}, "run_times": {"this_property": ["r²SCAN single point with band energies (10 atoms, 400 k-points, bands at 118 k-points): 21 s on 4 vCPUs (AMD EPYC).", "r²SCAN single point with band energies, 2 runs (10 atoms, 400 k-points): 11 s (bands at 300 k-points) and 15 s (bands at 320 k-points) on 16 vCPUs (AMD EPYC).", "BoltzTraP2, band interpolation and Boltzmann transport, 2 runs (10 atoms, 6 bands): 7 s (118 irreducible k-points) and 7 s (300 irreducible k-points) on 4 vCPUs (Intel Xeon).", "Together these used 9.3 vCPU-minutes."]}}